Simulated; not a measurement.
{"formula": "IBr3Cl2", "space_group": "C2/c", "property": "orbital make-up of the electronic states", "method": {"name": "r²SCAN+rVV10, with Löwdin's projections of the states", "program": "our DFT code", "known_error": "In our tests on 61 crystals, our DFT code and VASP agreed within 0.05 eV on a centre and 1 point on a share nine times in ten, but another choice of orbitals often changes a share by 10 to 60% of itself, and typically moves a centre by 0.1 eV, or by 0.3 for an early metal's d and 0.7 for a metal's p."}, "notes": ["Our DFT code projects the states on free atoms' orbitals, made orthogonal by Löwdin's method, and our own script averages over energy, so counts and shares are approximate.", "A shell's centre is the mean energy of the middle 80% of its filled states, over all its element's atoms, and its marks are the means around their 10% and 90% points. Its count includes its share of the bonds, so a formally empty shell has one too.", "Energies are from the valence-band top, and states are counted down to −17 eV. A shell may have gaps between its marks, so its centre is a mean and needn't be a level. Weight in a distant band can pull a mark far out, and the centre too.", "The shares of the highest filled and the lowest empty state are means over any states that are degenerate with them. Those within 0.3 eV can differ, since a flatter band nearby can outweigh that state.", "The rest of the states lies in shells that aren't named, such as most elements' outer s, or in no orbital, as between the atoms.", "These states are calculated without spin–orbit coupling, which would split Br 4p and I 5p.", "The remaining notes are on the crystal's structure and ground state.", "The gap of a halide in r²SCAN+rVV10 is typically 25 to 35% too narrow, by our tests."], "caution": "The crystal's structure or ground state is in some doubt; see the notes after the results.", "structure": {"cell": {"a": 9.242, "b": 13.978, "c": 7.029, "beta": 121.55}, "sites": [["I", "4e", 0, 0.1911, 0.25], ["Br", "4e", 0, 0.9408, 0.25], ["Br", "8f", 0.1025, 0.3136, 0.074], ["Cl", "8f", 0.2757, 0.0588, 1.0835]], "relaxed_in": "r²SCAN+rVV10", "starting_structure": "a calculated one from the Alexandria database"}, "values": {"filled_shells": {"I 5p": {"electrons_per_atom": 4.5, "centre_eV": -2.66, "lower_mark_eV": -5.7, "upper_mark_eV": -0.2}, "Br 4p": {"electrons_per_atom": 5.0, "centre_eV": -2.06, "lower_mark_eV": -5.0, "upper_mark_eV": -0.3}, "Cl 3p": {"electrons_per_atom": 5.2, "centre_eV": -2.09, "lower_mark_eV": -4.9, "upper_mark_eV": -0.5}}, "shares_within_0.3_eV_of_the_valence_band_top_percent": {"Br 4p": 55, "I 5p": 25, "Cl 3p": 19, "the rest": 1}, "shares_within_0.3_eV_of_the_conduction_band_bottom_percent": {"Br 4p": 44, "I 5p": 38, "Cl 3p": 13, "the rest": 5}, "shares_of_the_highest_filled_state_percent": {"Br 4p": 58, "Cl 3p": 21, "I 5p": 20, "the rest": 1}, "shares_of_the_lowest_empty_state_percent": {"Br 4p": 45, "I 5p": 38, "Cl 3p": 12, "the rest": 6}}, "ground_state": {"method": "r²SCAN+rVV10", "program": "our DFT code", "energy_above_hull_meV_per_atom": 59, "magnetic_order": "none"}, "notes_on_the_results": {"notes": ["The remaining notes are on the crystal's structure and ground state.", "The crystal's relaxation moved far from the starting structure."]}, "run_times": {"this_property": ["Our DFT code, r²SCAN+rVV10 single point with density of states (12 atoms, 4×4×4 k-mesh, 9×9×9 k-mesh for the density of states): 64 s on 16 vCPUs (Intel Xeon)."]}}